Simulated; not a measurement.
{"formula": "ErMn4Al8", "space_group": "I4/mmm", "property": "relaxed structure and formation energy", "method": {"name": "r²SCAN", "program": "our DFT code", "known_error": "On magnetic metals in our tests, it missed measured formation enthalpies by 0.08 eV per atom and volumes by 2% on average. Its competing phases and elements may have used one too. Put on one zero, their energies agreed within 0.13 meV per atom in nine of ten, but about one magnetic run in fifty ended in another state."}, "notes": ["A learned potential took the relaxation's first steps, and DFT finished it. No distortion of lower symmetry was looked for, except any that an order of spins or orbitals brings, so the crystal may be unstable against one.", "The hull is built from a list of measured and predicted phases of these elements, in the same method. Most of those were relaxed by a learned potential and then loosely by DFT, which in a few left the potential's cell as it was.", "The states at the Fermi level are averaged over about 0.1 eV.", "A label such as Al1 counts that element's sites, in the structure's order.", "Our list of phases has no other structure of this formula, so none was compared.", "Er is calculated as trivalent, with its 4f electrons held in the core, so their moment and levels are left out. Its PAW file is pslibrary's, regenerated with an added f projector that was set by agreement with VASP.", "Holding 4f in the core leaves false steps in formation energy from one lanthanide to the next. The energy above the hull mostly cancels these steps. A frozen 4f shell overstates the lanthanides' contraction. In our r²SCAN tests against measured cells, insulators' volumes were typically 2% too large with Pr or Nd and 1 to 2% too small with Dy to Tm, against 0.5% too large with Y, La or Lu.", "A non-collinear magnetic order, of which none was calculated, may be lower.", "r²SCAN can give a metal moments that are too large, or that the real one lacks, and can choose the wrong order."], "caution": "Some of these results are doubtful; see the notes after them.", "values": {"formation_energy_eV_per_atom": -0.369, "energy_above_hull_meV_per_atom": 0, "band_gap_eV": 0.0, "states_at_fermi_level_per_eV_per_atom": 0.28, "unenhanced_sommerfeld_coefficient_mJ_per_K2_per_mol_of_atoms": 0.67, "density_g_per_cm3": 5.02, "volume_Å3_per_atom": 15.34, "magnetic_order_without_4f_moments": "antiferromagnetic", "kind_of_order_is_decided_in_this_method": true, "net_moment_without_4f_moments_μB_per_formula_unit": 0.0, "dimensions_of_bonding": 3, "is_polar": false, "nearest_neighbours_Å": {"Mn–Mn": 2.54, "Mn–Al": 2.57, "Er–Al": 3.03}, "neighbours": {"Er": "12 Al (4 at 3.03 and 8 at 3.20 Å) and 8 Mn at 3.38 Å", "Mn": "2 Mn at 2.54 Å, 8 Al (4 at 2.57 and 4 at 2.68 Å) and 2 Er at 3.38 Å [icosahedron]", "Al1": "4 Mn at 2.68 Å, 9 Al (5 at 2.76 to 2.85 and 4 at 3.22 Å) and 1 Er at 3.03 Å", "Al2": "4 Mn at 2.57 Å, 6 Al (4 at 2.76 and 2 at 2.85 Å) and 2 Er at 3.20 Å [distorted icosahedron]"}, "lowest_mixture_of_other_formulas": [{"formula": "Mn3Al5", "space_group": "I4/mmm", "share_of_atoms": 0.615, "formation_energy_eV_per_atom": -0.283, "structure_is_from": "Alexandria"}, {"formula": "ErAl2", "space_group": "Fd-3m", "share_of_atoms": 0.231, "formation_energy_eV_per_atom": -0.58, "structure_is_from": "the Materials Project"}, {"formula": "MnAl", "space_group": "P4/mmm", "share_of_atoms": 0.154, "formation_energy_eV_per_atom": -0.324, "structure_is_from": "the Materials Project"}], "energy_above_that_mixture_meV_per_atom": -11}, "structure": {"cell": {"a": 8.864, "c": 5.077}, "sites": [["Er", "2a", 0, 0, 0], ["Mn", "8f", 0.25, 0.25, 0.25], ["Al", "8i", 0.3414, 0, 0], ["Al", "8j", 0.2795, 0.5, 0]], "relaxed_in": "r²SCAN", "before_relaxation": {"source": "a calculated one from the Materials Project", "space_group": "I4/mmm", "cell": {"a": 8.736, "c": 5.145}, "sites": [["Er", "2a", 0, 0, 0], ["Mn", "8f", 0.25, 0.25, 0.25], ["Al", "8i", 0.3355, 0, 0], ["Al", "8j", 0.2759, 0.5, 0]]}}, "notes_on_the_results": {"notes": ["The formation energy is relative to hcp Er (taken without spin, though weak 5d moments would lower it by about 20 meV per atom), antiferromagnetic δ-Mn (lower in r²SCAN than its usual form) and fcc Al.", "The relaxed crystal is itself among the listed phases, one from the Materials Project, and the Materials Project or the COD lists a sample in its space group.", "Against the structure on which the magnetic orders were first compared, the lowest one's relaxation strains the crystal by up to 2.4% and shifts atoms by up to 0.04 Å."]}, "run_times": {"relaxation_and_ground_state": ["The learned potential PET-OMat, first guess at the structure, which DFT may not use (13 atoms): 14 s on 4 vCPUs (AMD EPYC).", "Our DFT code, r²SCAN single point, 3 runs (13 atoms): from 6 s (45 k-points, spin-polarised) to 21 s (256 k-points, spin-polarised, light settings) on 4 vCPUs (AMD EPYC), summing to 40 s.", "Our DFT code, r²SCAN single point, 12 runs (spin-polarised): from 9 s (13 atoms, 256 k-points, light settings) to 43 s (52 atoms, 64 k-points, light settings) on 16 vCPUs (AMD EPYC), summing to 3.7 min.", "Our DFT code, r²SCAN relaxation, 3 runs (spin-polarised): from 15 s (13 atoms, 180 k-points, 7 steps) to 20 s (26 atoms, 90 k-points, 6 steps) on 16 vCPUs (AMD EPYC), summing to 53 s.", "Our DFT code, r²SCAN single point with band energies (26 atoms, 250 k-points, bands at 69 k-points, spin-polarised): 38 s on 16 vCPUs (AMD EPYC).", "Together these used 87 vCPU-minutes."]}}